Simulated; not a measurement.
{"formula": "Mg2ZnO3", "space_group": "Cmc2_1", "property": "point defect", "of": {"defect": "interstitial Mg"}, "method": {"name": "DD-RSH-CAM supercell at one k-point, with the atoms held where r²SCAN left them after a search in PBEsol, and corrected for its size", "program": "VASP 6.6.1, with our DFT code for the band gap and the permittivities, and pydefect 0.10.1 for the correction"}, "notes": ["Charges from +2 to 0 were calculated, in a supercell of 72 atoms whose images lie 9.8 Å apart. There, at one mean-value k-point, away from Γ, VASP relaxed seven defect structures with PBEsol, and then, with r²SCAN, the best at each charge that the defect held. A relaxation stops, often at its first step in the second functional, once it is predicted to gain under 4 meV more in the first or 8 meV in the second, and that gain is counted. One that runs out of steps may have up to 50 meV left. The size correction (after Kumagai and Oba) uses a static permittivity of 6.1 to 7.3 by axis.", "Only its likeliest places were calculated, so a lower one may have been missed. Only the nearest neighbours are listed, so longer bonds may be left out.", "In our tests on nine oxides of Zn, Cd or main-group metals, DD-RSH-CAM's gap was always wider than the measured one, by 0.7 eV on average. So this gap may be too wide, and levels may lie nearer one edge or both than is given.", "The remaining notes are on the crystal's structure and ground state.", "The gap in r²SCAN is typically 20 to 30% too narrow, by our tests."], "caution": "Some of these results are doubtful; see the notes after them.", "structure": {"cell": {"a": 9.781, "b": 5.645, "c": 5.131}, "sites": [["Mg", "8b", 0.1663, 0.168, 0], ["Zn", "4a", 0, 0.3324, 0.4979], ["O", "4a", 0, 0.3329, 0.8865], ["O", "8b", 0.1677, 0.1648, 0.3856]], "relaxed_in": "r²SCAN", "starting_structure": "a calculated one from the Alexandria database"}, "values": {"host_band_gap_eV": 6.29, "stable_charges": null, "transition_levels": [{"charges": "+2/+1", "above_valence_band_eV": null, "below_conduction_band_eV": null}, {"charges": "+1/0", "above_valence_band_eV": null, "below_conduction_band_eV": null}]}, "ground_state": {"method": "r²SCAN", "program": "our DFT code", "energy_above_hull_meV_per_atom": 72, "magnetic_order": "none"}, "notes_on_the_results": {"notes": ["VASP then ran DD-RSH-CAM on two of the defect's structures and on the perfect cell, with the atoms held. Those are the states that were stable in r²SCAN or might become so, and the hybrid hasn't tested any other charge. The valence-band top is the perfect cell's highest level, moved by r²SCAN's step from its k-point to the true top, and the gap of 6.3 eV is DD-RSH-CAM's by our DFT code. DD-RSH-CAM's share of exact exchange falls from 100% at short range to 32% at long range, which is the inverse of the crystal's electronic permittivity, and is half way between at 0.3 Å.", "As the Fermi level rises through the gap, the defect's charge seems to go from +2 to +1, then 0. (+2/+1) isn't settled: at a charge of +1, no state was found that holds its electron, but with a calculated band mass of 0.34 free-electron masses that would be bound too tightly for a hydrogen-like model. (+1/0) isn't settled: at a charge of +1, no state was found that holds its electron, but with a calculated band mass of 0.34 free-electron masses that would be bound too tightly for a hydrogen-like model. It isn't known whether the defect can turn negative.", "Counting from the valence-band top, the study from r²SCAN's energies, in HSE06's gap of 4.3 eV, has (+2/+1) not settled; (+1/0) not settled. Not all of that study's levels are settled.", "At a charge of +2, it has 5 O at 1.95 to 2.22 Å, and one Zn atom has moved 0.8 Å away from it.", "In DD-RSH-CAM some of the charge is in a band at a charge of +1, so that state is left out.", "These further numbers aren't settled. A state at a charge of +1 isn't counted, since some of the charge is in a band. If it is counted, then by DD-RSH-CAM's own states, at +2 and +1, (+2/+1) lies 0.82 eV below the conduction-band bottom. The energy of so spread an electron depends on the cell. At its one k-point, the perfect crystal's lowest empty level lies 0.74 eV above the conduction-band bottom, and the electron gains up to 0.59 eV by exchange with itself.", "The remaining notes are on the crystal's structure and ground state.", "Another structure of this formula, one from the Materials Project in space group P-3m1, lies 38 meV per atom below the crystal."], "on_the_method": {"known_error": "This sort of defect wasn't checked systematically, but donors' levels deeper than 0.1 eV were 0.4 eV from measured ones on average, and anion vacancies' 0.2 eV."}}, "run_times": {"this_property": ["Our DFT code, r²SCAN DFPT permittivity and Born charges with their ground state (12 atoms, 72 k-points, further k-points of its own for the field's response): 10 s on 16 vCPUs (AMD EPYC).", "Our DFT code, RPA@r²SCAN dielectric matrix at one q-point with its ground state (12 atoms, 4 k-points, 1,272 empty bands, 150 eV screening cutoff): 18 s on 16 vCPUs (AMD EPYC).", "Our DFT code, DD-RSH-CAM single point (12 atoms, 36 k-points): 23 s on 16 vCPUs (AMD EPYC).", "Our DFT code, r²SCAN single point (12 atoms, 72 k-points): 8 s on 4 vCPUs (AMD EPYC).", "Our DFT code, HSE06 single point (12 atoms, 36 k-points): 18 s on 16 vCPUs (AMD EPYC).", "Our DFT code, r²SCAN single point with band energies (12 atoms, 150 k-points, bands at 4 k-points): 12 s on 4 vCPUs (AMD EPYC).", "Our DFT code, r²SCAN DFPT Γ-point phonons, permittivity and Born charges with their ground state (12 atoms, 72 k-points, further k-points of its own for the field's response): 24 s on 16 vCPUs (AMD EPYC).", "pydefect, finite-size charge corrections, 8 runs: 2 to 3 s each on 4 vCPUs (AMD EPYC), summing to 18 s.", "Its runs, timed or not, include those on the perfect crystal, and the semilocal search for the defect's structures."]}}